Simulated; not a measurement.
{"formula": "PtZnBi", "space_group": "F-43m", "property": "plasma frequency and Fermi velocity", "method": {"name": "r²SCAN", "program": "The DFT code and BoltzTraP2 26.3.1", "known_error": "In our tests on 28 metals, its plasma frequencies missed the measured ones by 13% in the median and were mostly too high, most of all in the magnets Fe and FeSn, at 1.7 and 2.6 times the measured."}, "notes": ["BoltzTraP2 interpolated the bands from 120 irreducible k-points. The sums over the Fermi surface are at 300 K, without spin–orbit coupling. The plasma frequency is Drude's, unscreened. All electrons are taken to have one mean free path λ, which isn't calculated. Correlations that make electrons heavier are left out."], "values": {"plasma_frequency_eV": 6.27, "rms_fermi_velocity_1e5_m_per_s": 10.1, "resistivity_times_mean_free_path_1e-16_ohm_m2": 12.9}, "structure": {"cell": {"a": 6.355}, "sites": [["Pt", "4a", 0, 0, 0], ["Zn", "4c", 0.25, 0.25, 0.25], ["Bi", "4d", 0.75, 0.75, 0.75]], "relaxed_in": "r²SCAN", "starting_structure": "a calculated one from the Alexandria database"}, "ground_state": {"method": "r²SCAN", "program": "dft", "energy_above_hull_meV_per_atom": 133, "magnetic_order": "none"}, "notes_on_the_results": {"notes": ["On their own k-mesh, these sums have 0.32 states per eV and atom at the Fermi level."]}, "run_times": {"this_property": ["r²SCAN single point with band energies, 3 runs (3 atoms, 9×9×9 k-mesh): from 8 s (bands at 56 k-points) to 13 s (bands at 320 k-points) on 4 vCPUs (AMD EPYC), summing to 30 s.", "BoltzTraP2, band interpolation and Boltzmann transport, 2 runs (3 atoms, 3 bands): 9 s (56 irreducible k-points) and 12 s (120 irreducible k-points) on 4 vCPUs (Intel Xeon).", "Together these used 3.4 vCPU-minutes."]}}